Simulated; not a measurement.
{"title": "A matched pair for the selective deposition of HfO₂: HfCl₄, with no inhibitor, on W(110) and on Si₃N₄", "precursor": "HfCl₄ [hafnium tetrachloride]", "series": ["Selective deposition: each precursor, with no inhibitor, on two surfaces. The first is bare W(110), and the second is amorphous Si₃N₄ with 4.3 NH₂ and 4.3 NH per nm²"], "method": "Plane-wave PAW DFT, on periodic slabs. Learned potentials quenched any glass and proposed the poses and paths, and r²SCAN+rVV10 refined the lowest, so it gives the structures, bond lengths and charges. The other functionals' energies are single points on those structures, with hybrids only where the slab has a gap. A lower pose or path may exist, and only a few sorts of first reaction were searched.", "known_errors": "Such calculations failed our test of whether they predict a measured selectivity. A kinetic rule, which we fixed beforehand, turned their energies into a call of growth on one surface, on the other, or with no selectivity. It was right for 22 of 50 published cases (44%), where always saying “no selectivity” is right for 25. Of the 25 selective cases it got 6 and had 3 backwards, and it called 9 of the other 25 selective. Where all the functionals agreed it was right for 19 of 38. On 24 further cases it got 11, as does that same guess. This tests the slabs, the energies and that rule together, and says nothing of any one energy's accuracy. The simpler comparisons of rates that are given here weren't tested themselves, and neither they nor the methods' agreement should be read as a forecast of whether or where a film grows. Each surface is one small, ideal patch, which is taken to stay as it is. A rate is that of the most reactive site that was found, however scarce, so a face with few such sites can seem as reactive as one with many. Steps, grain boundaries, dirt, later reactions, the precursor's decomposition in the gas and the growth of nuclei are left out, so a ratio of first steps' rates isn't a film's selectivity. This method's transition states missed our check against measurements: r²SCAN+rVV10 put 18 of 19, mostly of small molecules on silicon and metals, lower against the gas than experiments do, and was off by 0.38 eV on average (76% of their mean size, or 3.7 decades in a rate at 250 °C), and rev-vdW-DF2 by 0.30 eV (59%). A second check judged r²SCAN+rVV10's mean errors by pass marks that we fixed beforehand. Its measurements are mostly of small molecules, and its desorptions mostly of weakly bound ones, near 200 K. The 55 free-energy barriers to desorption from metals were 22% off, mostly too high, which passes, but is no better than guessing one value for all (rev-vdW-DF2 was 30% off, mostly too low, and misses). Without Au and Ag r²SCAN+rVV10's error is 32%, which would miss. The 31 on bare oxides and graphite were 18% off, which passes (rev-vdW-DF2 was 29% off, and misses). The 20 prefactors of desorption were 1.5 decades off, mostly too high, which only just passes, but is no better than guessing one value for all. The 16 free-energy barriers to a first reaction on metals were 26% off, mostly too low, which misses (rev-vdW-DF2 was 26% off, mostly too low, and misses). The 14 free-energy barriers to a layer's decomposition on metals were 51% off, mostly too high, which misses, and is no better than guessing one value for all (rev-vdW-DF2 was 50% off, and misses). The worst was four times too high, in a perfect layer that left its fragments no free site, and 3 more layers gave no value. The 10 chances that a precursor reacts at a collision were 4.2 decades off, too high in 8, which misses, and is no better than guessing one value for all (rev-vdW-DF2 was 4.0 decades off, too high in 8, and misses). About half of those references are our estimates from the dose that saturates a face, whereas the calculation is for its best site. The 12 chances that H₂ or CH₄ reacts at a collision with a metal were 1.6 decades off, too high in 12, which passes (rev-vdW-DF2 was 1.0 decades off, too high in 10, and passes). The 43 full layers' densities were 27% off, which misses. On metals the outcome was right for 42 of 43 molecules that react on heating, and 18 of 27 that leave whole, which misses. Another 5 of its slowest cases hadn't ended. No rate was checked for a precursor of Mo, Ru or Hf, on a native oxide, or for any precursor on a layer. The Si₃N₄ slab isn't in its lowest form. The values here count from the slab as it was prepared, unless they say otherwise.", "definitions": "Energies are electronic ones, in eV, with no zero-point term. A binding energy, a top and a reaction energy count from the surface and the molecule apart, and are negative where they lie lower. A reaction's top is its highest saddle, or what stands in for one, and its products may lie higher still. Its barrier is that top above the whole molecule's bound state, as it's given. No barrier was searched between that state and the gas or a path's start, so the desorption barrier is taken as the binding's size. A reaction's values are those of the site where its path was followed, and its product may lie lower at another. A table of the fastest reaction's rates takes each method's own fastest at each temperature. A star marks what is bound to the surface, and ·H a molecule or ligand that has taken up a hydrogen.", "rates": {"about": "Rates are by transition-state theory, from each named method's energies on r²SCAN+rVV10's structures, with a value for each temperature. The spread is the range of the methods' logarithms. rev-vdW-DF2 and optB88-vdW are close kin, so their agreement shows little. Gases are ideal, with their translation, rigid rotation, symmetry number and spin. Calculated vibrations are r²SCAN+rVV10's harmonic ones, of the whole molecule and of the surface's light atoms that it engages. A small imaginary one counts as real, and any under 50 cm⁻¹ is raised to that. Every site is taken to cover 0.2 nm², to match the calculated one, to ignore its neighbours and to trap each molecule that strikes it while it's empty. Desorption follows from that by detailed balance. “At once” marks a constant over kT/h, about 10¹³ s⁻¹, where this theory fails and no spread is given. A reaction's rate is how fast an unreacted site is converted for good, if that were its only reaction. A product can fall back until its by-product leaves, or until a further step uses it up, which is assumed to take a second. Only the time that a site spends unreacted is counted, so a rate can exceed that step's. The rate includes the wait for a molecule, so it can't exceed the collisions, and methods that all reach that limit may still differ on the barrier. Tunnelling, other conformers and a weakly bound molecule's free gliding are left out, so the spread isn't the whole error. These are single steps on an ideal face, and not rates of growth.", "celsius": [150, 250, 350], "pressures_Pa": {"precursor": 10}}, "surfaces": {"W(110)": {"is": "bare W(110)", "work_function_eV": {"r²SCAN+rVV10": 4.99}}, "Si₃N₄": {"is": "amorphous Si₃N₄ with 4.3 NH₂ and 4.3 NH per nm²", "note": "This is one patch of 1.2 nm² of one glass, whose sites differ from each other and from other patches'. Its top has tetrahedra that share an edge, which may be unusually reactive.", "slab's_band_edges_from_the_vacuum_eV": {"r²SCAN+rVV10": {"highest_filled": -4.53, "lowest_empty": -0.76}, "HSE06-D3(BJ)": {"highest_filled": -5.15, "lowest_empty": -0.75}}}}, "precursor_on_the_clean_surfaces": {"W(110)": {"cell": "1.13 nm², 64 atoms before the gas, 3×3 k-points and 510 eV", "whole_molecule": {"held_by": "4 bonds between its Hf and the face's W and 3 bonds between its Cl and the face's W", "shortest_distances_Å": {"its Hf to the face's W": 2.76, "its Cl to the face's W": 2.51}, "its_most_stretched_bond": "Hf–Cl, by 10%", "bader_charge_of_the_bound_molecule_e": -0.65, "binding_energy_eV": {"r²SCAN+rVV10": -3.09, "rev-vdW-DF2": -2.74, "optB88-vdW": -2.7, "spread": "0.39 eV (13%)"}, "vibrations": "calculated", "desorption": {"log10_prefactor_per_second_at_250_C": 17.4, "log10_rate_constant_per_second": {"r²SCAN+rVV10": [-18.1, -11.3, -6.7], "rev-vdW-DF2": [-14.0, -8.0, -3.9], "optB88-vdW": [-13.5, -7.6, -3.6], "spread": [4.6, 3.7, 3.1]}}}, "fastest_reaction_by_r²SCAN+rVV10_at_250_C": {"equation": "HfCl₄ → HfCl₃* + Cl*", "doubts": ["Some of these results are doubtful; see the notes after them."], "sort": "scission of its Hf–Cl bond", "lengths_at_its_top_Å": {"Hf–Cl, parting": 3.27}, "bader_charge_of_the_gas's_atoms_at_its_end_e": -1.16, "barrier_eV": {"r²SCAN+rVV10": 0.07, "rev-vdW-DF2": 0.12, "optB88-vdW": 0.26, "spread": "0.19 eV"}, "top_eV": {"r²SCAN+rVV10": -3.02, "rev-vdW-DF2": -2.62, "optB88-vdW": -2.44, "spread": "0.58 eV (19%)"}, "reaction_energy_eV": {"rev-vdW-DF2": -2.66, "optB88-vdW": -2.48}, "vibrations": "calculated", "log10_prefactor_per_second_at_250_C": 12.2, "notes_on_the_results": {"doubts": ["By r²SCAN+rVV10 at 250 °C its product mostly falls back, so its rate rests on the assumed further step, and would be higher if that is quicker, as when its parts move apart on the metal or one of them desorbs."]}}, "log10_rate_of_the_fastest_reaction_per_site_per_second": {"r²SCAN+rVV10": [-0.8, -0.7, -0.6], "rev-vdW-DF2": [-1.3, -1.1, -1.0], "optB88-vdW": [-3.1, -2.6, -2.2], "spread": [2.3, 1.9, 1.6]}}, "Si₃N₄": {"cell": "1.16 nm², 105 atoms before the gas, 1×1 k-points and 510 eV", "whole_molecule": {"held_by": "2 bonds between its Hf and the face's N and 1 hydrogen bond between its Cl and the face's H", "shortest_distances_Å": {"its Hf to the face's N": 2.32, "its Cl to the face's H": 2.37}, "its_most_stretched_bond": "Hf–Cl, by 7%", "bader_charge_of_the_bound_molecule_e": -0.2, "binding_energy_eV": {"r²SCAN+rVV10": -2.08, "rev-vdW-DF2": -1.84, "optB88-vdW": -2.03, "HSE06-D3(BJ)": -2.35, "ωB97M-V": -2.29, "spread": "0.51 eV (25%)"}, "vibrations": "calculated", "desorption": {"log10_prefactor_per_second_at_250_C": 17.7, "log10_rate_constant_per_second": {"r²SCAN+rVV10": [-5.6, -1.1, 1.9], "rev-vdW-DF2": [-2.8, 1.1, 3.8], "optB88-vdW": [-5.0, -0.7, 2.3], "HSE06-D3(BJ)": [-8.9, -3.8, -0.3], "ωB97M-V": [-8.2, -3.2, 0.1], "spread": [6.1, 4.9, 4.1]}}}, "fastest_reaction_by_r²SCAN+rVV10_at_250_C": {"equation": "N–H* + HfCl₄ → N–HfCl₃* + HCl", "sort": "exchange of its Cl with the face's N–H", "lengths_at_its_top_Å": {"N–H, parting": 1.52, "Hf–Cl, parting": 4.18, "Hf–N, forming": 2.13}, "barrier_eV": {"r²SCAN+rVV10": 0.79, "rev-vdW-DF2": 0.77, "optB88-vdW": 0.8, "HSE06-D3(BJ)": 0.85, "ωB97M-V": 0.97, "spread": "0.20 eV (25%)"}, "top_eV": {"r²SCAN+rVV10": -1.29, "rev-vdW-DF2": -1.07, "optB88-vdW": -1.22, "HSE06-D3(BJ)": -1.5, "ωB97M-V": -1.33, "spread": "0.43 eV (33%)"}, "reaction_energy_with_the_by_product_in_the_gas_eV": {"r²SCAN+rVV10": -0.81, "rev-vdW-DF2": -0.64, "optB88-vdW": -0.76, "HSE06-D3(BJ)": -1.02, "ωB97M-V": -0.99, "spread": "0.38 eV (47%)"}, "desorption_barrier_of_the_by_product_eV": {"r²SCAN+rVV10": 0.48, "rev-vdW-DF2": 0.44, "optB88-vdW": 0.48, "HSE06-D3(BJ)": 0.49, "ωB97M-V": 0.37, "spread": "0.12 eV (25%)"}, "vibrations": "calculated", "log10_prefactor_per_second_at_250_C": 12.0}, "log10_rate_of_the_fastest_reaction_per_site_per_second": {"r²SCAN+rVV10": [2.4, 4.0, 4.1], "rev-vdW-DF2": [3.1, 4.1, 4.1], "optB88-vdW": [2.3, 4.0, 4.1], "HSE06-D3(BJ)": [1.6, 3.9, 4.1], "ωB97M-V": [1.7, 3.7, 4.0], "spread": [1.5, 0.4, 0.1]}}}, "comparison": {"about": "These are calculated steps on ideal slabs, and no forecast of whether or where a film grows, even where the methods agree. A rule that we built on such steps called 22 of 50 published cases of selective deposition rightly (44%), where always saying “no selectivity” gets 25. What follows comes from the same states as the rates above. The precursor's uptake is how often an empty site gains it for at least a second. Where the bound molecule stays that long, every collision is assumed to count, less any that a calculated saddle before that state turns back. Otherwise it's the collisions times the chance of its likeliest reaction that leaves its central atom there. It has a range where a product can fall back or carry that atom off, or where the whole molecule, if it ignored its neighbours, would fill most sites but leaves within a second, as the further step that uses that state up takes a second or no time. Where r²SCAN+rVV10 has a by-product leave within that second, its calculated exit is the further step, and gives no range.", "log10_of_the_precursor's_uptake_on_W(110)_over_that_on_Si₃N₄": {"r²SCAN+rVV10": [0.0, 0.0, 0.0], "rev-vdW-DF2": [0.0, 0.0, 0.0], "optB88-vdW": [0.0, 0.0, 0.0], "spread": [0.0, 0.0, 0.0]}, "at_250_C": "By r²SCAN+rVV10, on W(110) the precursor binds by 3.1 eV and stays, and is assumed to be taken up at every collision, which is an upper limit, as any barrier on its way in is left out. On Si₃N₄ the precursor binds by 2.1 eV and stays, and is assumed to be taken up at every collision, which is an upper limit, as any barrier on its way in is left out. Its calculated uptake is within tenfold on the two by all 3 methods. It's over 1 s⁻¹ on both by all 3 methods."}}